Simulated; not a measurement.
{"material": "amorphous SiO₂/largely crystalline HfO₂ with an oxide layer of 50% Al and 50% Ta, at 10.9×10¹⁴ cations/cm²", "family": "thinner and thicker dipole layers between amorphous silica and largely crystalline hafnia", "design": {"dopant": "Ta", "codopant": "Al", "share": 50, "cations": 12}, "added_cations_1e14_per_cm2": {"Al": 5.44, "Ta": 5.44}, "method": "Learned potentials made this structure. NEP89 quenched the two films, and PET-MAD relaxed them, and then, with every mass set to 25 u, melted the middle of the stack at 5000 K, held it at 3200 K for 4.5 ps, cooled it to 1400 K in 9 ps and then to 100 K, and relaxed it. r²SCAN at 500 eV (PAW, Γ point, dipole correction) then relaxed it for up to 12 steps, towards 0.12 eV/Å. Atoms tagged 0 stayed where the potentials put them, and those tagged 2 moved as one body. The undoped stacks' and crystalline oxides' values were calculated beforehand in the DFT code, with the same PAW files. A threshold shift is the vacuum step of a blank, which is the same stack with a layer of HfO₂, less this stack's. The blank's layer has as many cations as this one. What HSE06 adds to the blank is taken from a blank with eight. No cell was tested for whether bonds still join the silica to the hafnia.", "check_against_measurements": "At this dose the method failed its check. With La, Al and Y, mean shifts from the blank were 0.37 V off, where predicting no shift gives 0.29, though the three came out in the measured order. From the stack with no layer, which wasn't the check's zero, they were 0.20 V off. The measured values were interpolated or scaled from other doses, and the other elements and quantities are unchecked at this one. Measured with Al alone, in other stacks: +40 mV for each 10¹⁴/cm² (Suarez-Segovia et al., IEEE Electron Device Letters), and +0.12 V for 0.56 nm of its oxide (Zheng et al., IEEE Transactions on Electron Devices, 2022). Measured with Ta alone, in other stacks: about +0.1 V from a cap of unknown dose (Sato et al., VLSI Symposium 2008).", "limits": "There is no silicon channel, gate metal or fixed charge, and the layer was put at the interface by hand. The potentials have no explicit long-range electrostatics. PET-MAD's energies favour large dipoles more than r²SCAN's do, so it probably exaggerates differences between layers. The slab's free faces can set its gap. The melt's height is fixed by an assumed volume for each oxide, which the added thickness mostly repeats.", "note": "This is one small glass. Its step scatters from glass to glass by 0.6 to 1.2 V, depending on the layer, so only the mean of many is a prediction. A state's shares are as the DFT code divides it among the atoms, and another division would give other shares.", "zero_of_the_shifts": "The blank only adds HfO₂ to HfO₂, which should shift nothing, yet its vacuum step lies 0.41 ± 0.05 V from that of the stack with no layer, for an unknown cause. So the zero of these shifts is unsure by about that much, and those from the blank were mostly more negative than the measured ones.", "threshold_shift_of_all_cells_V": {"mean": 0.024, "standard_error": 0.073, "cells": 128, "mean_from_the_stack_with_no_layer": 0.434}, "r2SCAN": {"vacuum_step_hafnia_less_silica_eV": -1.281, "slab_gap_eV": 3.881, "highest_filled_state_shares": {"O": 0.95, "Si": 0.0, "Hf": 0.04, "Al": 0.0, "Ta": 0.0}, "lowest_empty_state_shares": {"O": 0.32, "Si": 0.0, "Hf": 0.07, "Al": 0.01, "Ta": 0.6}, "threshold_shift_V": -1.51, "largest_force_left_eV_per_angstrom": 0.112, "dopants": {"Al": {"effective_coordination_number": 4.64, "oxygen_bond_angstrom": 1.828, "share_of_its_oxygens_on_Si": 0.08, "share_of_its_oxygens_on_Hf": 0.71}, "Ta": {"effective_coordination_number": 5.03, "oxygen_bond_angstrom": 1.953, "share_of_its_oxygens_on_Si": 0.04, "share_of_its_oxygens_on_Hf": 0.5}}, "Si_O_Si_bridges": 46, "oxygens_on_one_Si": 4, "O_O_bonds": 0}, "structure_from_the_learned_potentials": {"cell_angstrom": [10.5, 10.5, 30.0], "elements": "O O O O O O Si O O O O Si O Si O O O O O O Si Si O O O Si O O Si Si O O Si O O O Si Si O O O Si O Si O Si O O O O O Si Si Si O O Si Si O Si O Si O Si O O O Si O O O Si O Hf Hf O O Hf O Hf Hf O O Hf O O Hf O O O O O Hf Hf Hf O O O O O O Hf O Hf O O O Hf O Hf O Hf Hf Hf O O Hf O O O O O O Hf O O O O O O O O Hf O O O Hf Hf O O Hf Hf O O O O Al O O O O O O Ta O O O O O Al Al O Al O O O Ta O Ta O Ta O O O Al Ta Al O O Ta", "tags": "011100101001001010101011100101000010110010110100011001110010010011011101122211221122222221111111222122221222111221111121211112221121122121222111111111111111111111111111111111111111", "positions_angstrom": [[5.513, 0.102, 5.334], [9.668, 0.603, 9.594], [0.059, 6.526, 11.955], [6.615, 8.948, 11.711], [1.048, 9.253, 6.098], [4.401, 6.578, 8.223], [4.342, 3.553, 9.434], [0.268, 1.223, 5.293], [5.012, 2.434, 10.466], [9.171, 1.807, 7.279], [7.974, 6.078, 5.165], [4.152, 1.075, 13.239], [6.774, 4.021, 6.144], [9.333, 6.546, 7.907], [8.091, 0.54, 11.722], [2.059, 8.61, 8.412], [9.536, 8.854, 10.979], [5.366, 3.629, 8.225], [9.459, 6.649, 9.512], [2.837, 3.448, 8.785], [5.138, 7.677, 9.127], [8.251, 4.642, 5.944], [5.632, 6.768, 12.65], [8.08, 6.784, 11.786], [4.121, 2.729, 12.91], [6.03, 10.327, 8.349], [4.247, 4.987, 6.18], [6.357, 0.223, 9.849], [10.263, 1.562, 8.432], [2.527, 8.498, 9.951], [8.074, 7.434, 7.352], [4.642, 2.486, 5.926], [9.298, 1.867, 5.659], [9.106, 3.44, 5.222], [0.174, 0.515, 12.045], [2.879, 0.58, 5.833], [6.591, 0.002, 11.431], [1.551, 5.975, 11.656], [4.71, 0.629, 7.808], [7.489, 8.835, 5.238], [8.691, 0.478, 16.104], [4.408, 0.924, 6.218], [2.136, 7.106, 10.658], [1.718, 0.591, 11.587], [7.22, 0.104, 7.295], [4.997, 3.496, 11.722], [5.75, 8.758, 8.111], [9.016, 5.047, 7.333], [2.831, 7.26, 6.277], [1.999, 1.995, 10.831], [1.958, 9.816, 10.649], [1.318, 0.357, 6.214], [1.547, 7.996, 7.004], [1.612, 3.277, 9.9], [4.874, 5.064, 14.569], [1.451, 4.568, 10.85], [7.268, 7.373, 5.919], [4.265, 6.544, 6.601], [3.571, 9.83, 16.686], [5.257, 3.793, 6.612], [1.049, 0.831, 7.751], [6.592, 7.377, 11.557], [5.643, 7.14, 5.958], [7.098, 10.354, 5.683], [4.316, 4.636, 10.722], [4.136, 8.531, 10.066], [0.276, 7.023, 7.287], [9.475, 10.481, 11.083], [6.241, 6.961, 10.029], [0.252, 2.963, 9.098], [8.124, 0.929, 5.021], [9.432, 7.228, 11.034], [2.159, 10.119, 21.211], [0.427, 1.897, 24.548], [0.428, 7.152, 24.546], [5.68, 3.05, 24.97], [2.467, 2.12, 20.64], [4.489, 1.011, 17.417], [9.181, 8.301, 24.971], [9.178, 9.737, 23.442], [0.491, 1.23, 20.778], [9.188, 10.035, 21.295], [2.173, 8.299, 24.972], [7.427, 7.153, 24.551], [7.427, 0.647, 22.962], [3.927, 0.647, 22.96], [2.178, 4.486, 23.449], [5.678, 8.301, 24.979], [9.178, 5.859, 24.92], [5.582, 4.75, 21.403], [0.431, 0.037, 19.13], [2.187, 4.734, 21.32], [5.264, 3.055, 14.851], [2.167, 8.794, 19.632], [7.46, 0.843, 20.937], [3.955, 5.866, 16.899], [7.431, 3.374, 23.155], [3.928, 5.899, 22.964], [0.431, 5.89, 22.967], [4.148, 4.509, 19.426], [0.429, 3.364, 23.157], [3.927, 7.15, 24.551], [5.675, 0.609, 24.916], [2.177, 9.734, 23.441], [5.855, 2.071, 21.216], [0.428, 8.614, 23.148], [2.18, 5.857, 24.921], [5.679, 4.49, 23.445], [9.21, 9.192, 17.682], [4.069, 0.929, 20.815], [7.44, 7.48, 19.394], [5.677, 9.738, 23.447], [9.181, 4.488, 23.448], [7.494, 5.951, 20.835], [7.17, 4.209, 19.603], [9.207, 4.718, 21.321], [9.111, 3.608, 19.146], [5.622, 9.941, 21.296], [2.176, 3.046, 24.978], [0.466, 3.062, 19.799], [3.928, 3.372, 23.16], [1.491, 5.757, 16.063], [9.617, 5.691, 19.111], [3.866, 6.102, 20.844], [10.493, 4.241, 17.444], [9.177, 0.607, 24.915], [3.929, 8.621, 23.162], [0.427, 0.64, 22.963], [8.995, 2.044, 20.717], [3.944, 10.174, 19.191], [7.427, 5.9, 22.967], [7.078, 2.572, 15.071], [9.036, 8.713, 19.746], [9.178, 3.049, 24.975], [5.676, 5.859, 24.919], [8.865, 1.821, 18.108], [7.428, 1.903, 24.544], [0.33, 6.102, 20.842], [7.427, 8.621, 23.16], [2.176, 0.604, 24.913], [3.927, 1.899, 24.545], [5.731, 8.636, 19.658], [1.658, 5.474, 19.072], [2.19, 7.358, 21.048], [2.448, 3.311, 17.873], [4.866, 3.056, 16.809], [9.966, 0.482, 17.525], [2.326, 5.811, 13.097], [4.422, 1.177, 14.83], [6.373, 0.722, 17.006], [0.748, 1.469, 16.622], [5.622, 7.164, 21.033], [9.51, 6.471, 16.532], [3.02, 5.715, 14.897], [2.726, 3.695, 15.216], [1.97, 7.883, 17.572], [10.25, 3.744, 14.986], [3.919, 7.619, 19.161], [0.354, 7.769, 19.348], [6.294, 5.501, 13.557], [3.927, 4.301, 17.666], [2.742, 0.448, 12.836], [5.596, 3.486, 20.106], [7.7, 5.444, 14.551], [9.166, 7.282, 21.233], [6.234, 3.987, 12.611], [0.562, 6.334, 17.755], [4.794, 2.046, 19.126], [7.505, 9.494, 16.715], [7.987, 3.845, 17.062], [1.165, 3.232, 16.288], [5.74, 8.55, 17.499], [7.338, 10.031, 19.384], [3.541, 7.552, 15.123], [7.779, 1.973, 16.591], [3.852, 8.001, 16.951], [2.131, 3.713, 19.734], [5.445, 0.581, 12.414], [7.368, 8.632, 15.231], [8.919, 4.847, 15.789]]}, "structure_after_r2SCAN": {"cell_angstrom": [10.5, 10.5, 30.0], "elements": "O O O O O O Si O O O O Si O Si O O O O O O Si Si O O O Si O O Si Si O O Si O O O Si Si O O O Si O Si O Si O O O O O Si Si Si O O Si Si O Si O Si O Si O O O Si O O O Si O Hf Hf O O Hf O Hf Hf O O Hf O O Hf O O O O O Hf Hf Hf O O O O O O Hf O Hf O O O Hf O Hf O Hf Hf Hf O O Hf O O O O O O Hf O O O O O O O O Hf O O O Hf Hf O O Hf Hf O O O O Al O O O O O O Ta O O O O O Al Al O Al O O O Ta O Ta O Ta O O O Al Ta Al O O Ta", "tags": "011100101001001010101011100101000010110010110100011001110010010011011101122211221122222221111111222122221222111221111121211112221121122121222111111111111111111111111111111111111111", "positions_angstrom": [[5.513, 0.102, 5.334], [9.652, 0.586, 9.573], [0.054, 6.526, 11.919], [6.57, 8.918, 11.723], [1.048, 9.253, 6.098], [4.401, 6.578, 8.223], [4.336, 3.537, 9.426], [0.268, 1.223, 5.293], [4.985, 2.396, 10.444], [9.171, 1.807, 7.279], [7.974, 6.078, 5.165], [4.111, 1.03, 13.226], [6.774, 4.021, 6.144], [9.333, 6.546, 7.907], [8.064, 0.513, 11.711], [2.059, 8.61, 8.412], [9.508, 8.853, 10.97], [5.366, 3.629, 8.225], [9.441, 6.654, 9.506], [2.837, 3.448, 8.785], [5.138, 7.678, 9.126], [8.251, 4.642, 5.944], [5.607, 6.714, 12.628], [8.069, 6.774, 11.782], [4.061, 2.683, 12.878], [6.03, 10.327, 8.349], [4.247, 4.987, 6.18], [6.331, 0.199, 9.859], [10.263, 1.562, 8.432], [2.526, 8.478, 9.947], [8.074, 7.434, 7.352], [4.642, 2.486, 5.926], [9.298, 1.867, 5.659], [9.106, 3.44, 5.222], [0.145, 0.527, 12.024], [2.879, 0.58, 5.833], [6.567, -0.032, 11.438], [1.533, 5.957, 11.622], [4.71, 0.629, 7.808], [7.489, 8.835, 5.238], [8.567, 0.467, 16.073], [4.408, 0.924, 6.218], [2.153, 7.071, 10.631], [1.688, 0.564, 11.565], [7.22, 0.104, 7.295], [4.962, 3.447, 11.706], [5.75, 8.758, 8.111], [9.016, 5.047, 7.333], [2.831, 7.26, 6.277], [2.0, 1.952, 10.794], [1.914, 9.771, 10.651], [1.318, 0.357, 6.214], [1.547, 7.996, 7.004], [1.61, 3.254, 9.892], [4.798, 5.022, 14.536], [1.442, 4.543, 10.84], [7.268, 7.373, 5.919], [4.265, 6.544, 6.601], [3.443, 9.806, 16.685], [5.257, 3.793, 6.612], [1.049, 0.831, 7.751], [6.576, 7.346, 11.557], [5.643, 7.14, 5.958], [7.098, 10.354, 5.683], [4.309, 4.609, 10.72], [4.133, 8.535, 10.061], [0.276, 7.023, 7.287], [9.451, 10.478, 11.068], [6.232, 6.948, 10.024], [0.242, 2.959, 9.1], [8.124, 0.929, 5.021], [9.412, 7.231, 11.026], [2.036, 10.11, 21.174], [0.307, 1.911, 24.514], [0.308, 7.166, 24.512], [5.56, 3.064, 24.935], [2.35, 2.114, 20.611], [4.371, 0.986, 17.407], [9.061, 8.316, 24.936], [9.058, 9.751, 23.408], [0.37, 1.224, 20.747], [9.075, 10.049, 21.256], [2.052, 8.313, 24.938], [7.307, 7.167, 24.517], [7.307, 0.662, 22.927], [3.807, 0.662, 22.925], [2.058, 4.5, 23.415], [5.558, 8.315, 24.944], [9.058, 5.873, 24.885], [5.466, 4.754, 21.361], [0.321, 0.039, 19.089], [2.064, 4.73, 21.281], [5.155, 3.021, 14.847], [2.045, 8.788, 19.597], [7.34, 0.845, 20.904], [3.858, 5.826, 16.868], [7.311, 3.388, 23.12], [3.808, 5.913, 22.93], [0.311, 5.904, 22.932], [4.023, 4.482, 19.402], [0.309, 3.379, 23.123], [3.807, 7.164, 24.516], [5.555, 0.624, 24.882], [2.056, 9.749, 23.407], [5.737, 2.079, 21.205], [0.307, 8.628, 23.114], [2.06, 5.871, 24.886], [5.559, 4.504, 23.411], [9.099, 9.176, 17.654], [3.954, 0.928, 20.792], [7.322, 7.465, 19.362], [5.557, 9.752, 23.413], [9.061, 4.502, 23.414], [7.371, 5.95, 20.802], [7.051, 4.209, 19.573], [9.082, 4.726, 21.288], [8.993, 3.596, 19.124], [5.505, 9.947, 21.26], [2.056, 3.061, 24.943], [0.346, 3.056, 19.772], [3.808, 3.387, 23.126], [1.399, 5.734, 16.015], [9.523, 5.663, 19.089], [3.747, 6.094, 20.803], [10.392, 4.229, 17.385], [9.056, 0.621, 24.88], [3.808, 8.635, 23.127], [0.307, 0.654, 22.929], [8.866, 2.05, 20.687], [3.833, 10.161, 19.172], [7.306, 5.914, 22.932], [6.969, 2.557, 15.065], [8.921, 8.704, 19.72], [9.058, 3.063, 24.94], [5.556, 5.873, 24.885], [8.753, 1.799, 18.091], [7.308, 1.918, 24.51], [0.218, 6.093, 20.81], [7.307, 8.635, 23.126], [2.056, 0.619, 24.879], [3.806, 1.914, 24.511], [5.612, 8.628, 19.636], [1.558, 5.451, 19.03], [2.071, 7.352, 21.006], [2.333, 3.269, 17.853], [4.749, 3.026, 16.794], [9.846, 0.464, 17.48], [2.288, 5.778, 13.064], [4.343, 1.131, 14.819], [6.253, 0.702, 16.996], [0.632, 1.438, 16.582], [5.495, 7.171, 21.008], [9.407, 6.447, 16.529], [2.94, 5.678, 14.872], [2.64, 3.655, 15.19], [1.866, 7.848, 17.524], [10.151, 3.693, 14.95], [3.806, 7.601, 19.123], [0.24, 7.757, 19.3], [6.234, 5.439, 13.541], [3.801, 4.267, 17.642], [2.706, 0.406, 12.815], [5.484, 3.479, 20.079], [7.637, 5.413, 14.537], [9.055, 7.286, 21.193], [6.196, 3.928, 12.598], [0.464, 6.323, 17.722], [4.697, 2.027, 19.11], [7.392, 9.473, 16.692], [7.876, 3.822, 17.042], [1.062, 3.193, 16.242], [5.632, 8.525, 17.466], [7.221, 10.014, 19.355], [3.455, 7.52, 15.094], [7.658, 1.951, 16.583], [3.747, 7.978, 16.919], [2.007, 3.698, 19.703], [5.426, 0.56, 12.422], [7.261, 8.621, 15.204], [8.844, 4.806, 15.782]]}, "run_times": ["melt and quench of 2 cells with the learned potential PET-MAD, 64 runs (180 atoms): 3,320 to 6,117 s each on 4 vCPUs (AMD EPYC, Intel Xeon).", "r²SCAN relaxation, 128 runs (180 atoms): 128 to 906 s each on 16 vCPUs (AMD EPYC, Intel Xeon).", "HSE06 single point, 4 runs (180 atoms): 454 to 671 s each on 16 vCPUs (AMD EPYC)."]}